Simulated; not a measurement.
{"formula": "RbK2TcO4", "space_group": "I-42m", "property": "effective masses", "method": {"name": "r²SCAN without spin–orbit coupling or phonons, as the bare bands' conductivity masses, averaged over each edge's carriers at 300 K", "program": "The DFT code and BoltzTraP2 26.3.1"}, "notes": ["A carrier's mass is the harmonic mean over directions.", "The distance to the next band is the least at one k-point, among the states within 0.1 eV of the edge.", "Coordinates of k are in the reciprocal axes of the conventional cell."], "caution": "Some of these results are doubtful; see the notes after them.", "values": {"electron_mass_mₑ": 2.1, "electron_masses_by_direction_mₑ": {"in the ab plane": 1.7, "along c": 3.7}, "electron_density_of_states_mass_mₑ": 2.0, "effective_density_of_conduction_states_at_300_K_per_cm3": 7.4e+19, "conduction_bottom_at": "zone-boundary point k = (0, 0, 1)", "distance_to_the_next_conduction_band_eV": 0.77, "hole_mass_mₑ": 9.8, "hole_masses_by_direction_mₑ": {"in the ab plane": 12, "along c": 7.0}, "hole_density_of_states_mass_mₑ": 14, "effective_density_of_valence_states_at_300_K_per_cm3": 1.3e+21, "valence_top_at": "Γ", "distance_to_the_next_valence_band_eV": 2.46}, "structure": {"cell": {"a": 6.339, "c": 7.641}, "sites": [["Rb", "2a", 0, 0, 0], ["K", "4d", 0, 0.5, 0.25], ["Tc", "2b", 0, 0, 0.5], ["O", "8i", 0.1903, 0.1903, 0.4208]], "relaxed_in": "r²SCAN", "starting_structure": "a calculated one from the Alexandria database"}, "ground_state": {"method": "r²SCAN", "program": "dft", "energy_above_hull_meV_per_atom": 10, "magnetic_order": "none"}, "notes_on_the_results": {"notes": ["The gap of these bands, 0.93 eV, is well under HSE06's with spin–orbit coupling, 2.08, so their edges may be other states than the real ones, or have other shapes.", "The remaining notes are on the crystal's structure and ground state.", "At its size, the gap in r²SCAN is typically 20 to 40% too narrow, by our tests, and can be under half the real one."], "on_the_method": {"known_error": "We have no test on bands as narrow as its holes', whose masses depend strongly on the functional, and whose real carriers often hop as small polarons."}}, "run_times": {"this_property": ["r²SCAN single point with band energies, 2 runs (8 atoms, 144 k-points): 14 s (bands at 19 k-points) and 17 s (bands at 40 k-points) on 4 vCPUs (Intel Xeon).", "r²SCAN single point with band energies, 3 runs (8 atoms, 144 k-points): from 16 s (bands at 232 k-points) to 24 s (bands at 320 k-points) on 16 vCPUs (Intel Xeon), summing to 64 s.", "BoltzTraP2, band interpolation and Boltzmann transport (8 atoms, 2 bands, 251 irreducible k-points): 4 s on 4 vCPUs (AMD EPYC).", "Together these used 19 vCPU-minutes."]}}